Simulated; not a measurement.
{"formula": "Pd2PtAu", "space_group": "P4/mmm", "property": "magnetic ground state among collinear orders", "method": {"name": "r²SCAN", "program": "dft", "known_error": "On metals with no moment on V to Ni or in an f shell in our tests, it told rightly whether a magnet has a net moment or is an antiferromagnet in 4 of 7, gave moments to 7 of 18 that have no magnetic order, and made weak magnets' moments several times too large. Its competing phases and elements may have used any of our builds. Put on one zero, their energies agreed within 0.13 meV per atom in nine of ten, but about one magnetic run in fifty ended in another state."}, "notes": ["The moments are spins alone, and a site's is that within a sphere whose radius is about 0.4 of its atom's shortest bond.", "The values with spin–orbit coupling rest on a further run, with no atom moved and the spins started along c. All the others leave it out.", "The magnetic orders were compared without spin–orbit coupling, which is strong on Pt, and can change which is lowest."], "caution": "Some of these results are doubtful; see the notes after them.", "structure": {"cell": {"a": 2.805, "c": 7.949}, "sites": [["Pd", "2g", 0, 0, 0.2425], ["Pt", "1c", 0.5, 0.5, 0], ["Au", "1d", 0.5, 0.5, 0.5]], "relaxed_in": "r²SCAN", "starting_structure": "a calculated one from the Alexandria database"}, "values": {"magnetic_order": "ferromagnetic", "kind_of_order_is_decided_in_this_method": false, "net_moment_μB_per_formula_unit": 0.95, "magnetisation_T": 0.18, "site_moments_μB": {"Pd": 0.29, "Pt": 0.39}, "spin_polarisation_at_fermi_level_percent": -52, "with_spin_orbit": {"sizes_of_spin_moments_μB": {"Pd": 0.07, "Pt": 0.09}, "net_spin_moment_μB_per_formula_unit": 0.24}, "without_it_on_the_same_k_points": {"sizes_of_spin_moments_μB": {"Pd": 0.25, "Pt": 0.32}, "net_spin_moment_μB_per_formula_unit": 0.8}, "list_of_orders": [{"order": "parallel spins", "energy_meV_per_magnetic_atom": 0}, {"order": "spins opposed in all of the Pd–Pd pairs at 4.08 Å", "energy_meV_per_magnetic_atom": 0.3}, {"order": "no moments", "energy_meV_per_magnetic_atom": 7.4}]}, "ground_state": {"method": "r²SCAN", "program": "dft", "energy_above_hull_meV_per_atom": 24}, "notes_on_the_results": {"notes": ["By their coarse meshes of k-points, the list's energies can be several meV off.", "The polarisation is averaged over about 0.1 eV, and is negative since it favours the minority spin.", "The magnetic order is undecided, since the lowest states are too close to rank with confidence. One of them has opposed spins and no net moment, and the values are for another. DFT often gives a metal weak moments that the real one lacks, so this one's may not be real.", "No state is clearly lower than this one, of those found from 15 collinear starts. The list's distances and energies, per Pd or Pt atom, are from rougher runs with fewer k-points, on the structure relaxed from parallel spins. With the full k-points, and relaxed only where that promised a gain, the best other state lies 0.2 meV per Pd or Pt atom lower. That is so slight that parallel spins are shown by convention.", "Spin–orbit coupling takes the ground state's density of states at the Fermi level from 0.97 to 1.31 per eV per atom. So large a change may come from a sharp peak, and is then unreliable."]}}